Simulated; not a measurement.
{"formula": "K2PtNp3O12", "space_group": "R-3m", "property": "relaxed structure and formation energy", "method": {"name": "r²SCAN+U (U = 1 eV on Np)", "program": "dft", "known_error": "On 18 oxides and halides of Np and Pu in our tests, each left out of the fit of its elements' energies, it missed measured formation enthalpies by 0.04 eV per atom on average, but, partly against estimated enthalpies, it put some halides 0.05 to 0.27 too low."}, "notes": ["A learned potential took the relaxation's first steps, and DFT finished it. No distortion of lower symmetry was looked for, except any that an order of spins or orbitals brings, so the crystal may be unstable against one.", "The values with spin–orbit coupling rest on a further run, with no atom moved and the spins started along c. All the others leave it out.", "The hull is built from a list of measured and predicted phases of these elements, in the same method. Most of those were relaxed by a learned potential and then loosely by DFT, which in a few left the potential's cell as it was.", "The energies of the metals with a U, and of O₂, F₂ and Cl₂, each have a shift that is fitted to measured formation enthalpies.", "A label such as O1 counts that element's sites, in the structure's order.", "The formation energy is relative to bcc K, fcc Pt, Np's fitted energy and O₂'s fitted energy.", "Our list of phases has no other structure of this formula, so none was compared.", "The moments on neptunium are the spins alone, without the orbital moment, which opposes the spin and is usually as large or larger. The real moments on neptunium, and their order, may be quite different, or they may vanish.", "Neptunium has no stable isotope, so this crystal is radioactive.", "The formation energy isn't corrected for spin–orbit coupling.", "In our tests on NpO₂ and PuO₂, the gap in r²SCAN+U was 0.9 to 1.4 eV too narrow (against the measured gaps in McCleskey et al., J. Appl. Phys. 113, 013515, 2013).", "With spin–orbit coupling a gap in r²SCAN+U is usually too narrow, so it needn't be nearer the real one than the gap without.", "r²SCAN+U can choose the wrong magnetic order, or give one to a crystal that really has none."], "caution": "Some of these results are doubtful; see the notes after them.", "values": {"formation_energy_eV_per_atom": -2.399, "energy_above_hull_meV_per_atom": 75, "band_gap_eV": 1.5, "gap_is_direct": false, "least_direct_gap_eV": 1.52, "density_g_per_cm3": 6.26, "volume_Å3_per_atom": 17.32, "magnetic_order": "ferrimagnetic", "kind_of_order_is_decided_in_this_method": false, "net_moment_μB_per_formula_unit": 1.0, "band_gap_with_spin_orbit_eV": 1.28, "dimensions_of_bonding": 3, "is_polar": false, "nearest_neighbours_Å": {"Pt–O": 1.98, "Np–O": 1.99, "K–O": 3.14}, "neighbours": {"K": "9 O (3 at 3.14, 3 at 3.22 and 3 at 3.54 Å) [6 more O at 4.02 Å]", "Pt": "6 O at 1.98 Å [PtO₆ octahedron, angles 86 to 94°]", "Np": "6 O (2 at 1.99 and 4 at 2.10 Å) [NpO₆ octahedron]", "O1": "1 Pt at 1.98 Å, 1 Np at 1.99 Å and 1 K at 3.14 Å", "O2": "2 Np at 2.10 Å (137° apart) and 2 K at 3.22 and 3.54 Å"}, "shortest_distances_of_other_pairs_Å": {"Pt–Np": 3.72, "Np–Np": 3.9, "K–Np": 3.95}, "lowest_mixture_of_other_formulas": [{"formula": "K2Np2O7", "space_group": "Imma", "share_of_atoms": 0.611, "formation_energy_eV_per_atom": -2.816, "structure_is_from": "Alexandria"}, {"formula": "NpO3", "space_group": "I4/mcm", "share_of_atoms": 0.222, "formation_energy_eV_per_atom": -2.846, "structure_is_by_analogy": true}, {"formula": "PtO2", "space_group": "Pnnm", "share_of_atoms": 0.167, "formation_energy_eV_per_atom": -0.724, "structure_is_from": "the Materials Project"}], "energy_above_that_mixture_meV_per_atom": 75}, "structure": {"cell": {"a": 7.805, "c": 17.734}, "sites": [["K", "6c", 0, 0, 0.3498], ["Pt", "3a", 0, 0, 0], ["Np", "9d", 0.5, 0, 0.5], ["O", "18h", 0.1239, 0.8761, 0.9406], ["O", "18h", 0.1257, 0.8743, 0.1957]], "relaxed_in": "r²SCAN+U (U = 1 eV on Np)", "before_relaxation": {"source": "a calculated one from the Alexandria database", "space_group": "R-3m", "cell": {"a": 7.844, "c": 18.024}, "sites": [["K", "6c", 0, 0, 0.3565], ["Pt", "3a", 0, 0, 0], ["Np", "9d", 0.5, 0, 0.5], ["O", "18h", 0.124, 0.876, 0.9398], ["O", "18h", 0.1264, 0.8736, 0.1946]]}}, "notes_on_the_results": {"notes": ["Through its 6 O, Pt shares corners with 6 Np. Through its 6 O, Np shares corners with 2 Pt and 4 Np (Np–O–Np 137°). That count leaves out K.", "The magnetic order is undecided, since the lowest states are too close to rank with confidence.", "The gap depends on the order: in r²SCAN+U and on the same k-points, another state, with opposed spins and no net moment, has a gap that is 0.08 eV wider.", "Occupations of the f shells' natural orbitals, out of 1 for each spin, with U = 1 eV on Np: Np, majority 1.00, 0.42, 0.34, 0.32, 0.17, 0.12 × 2 and minority 0.31, 0.24, 0.22, 0.16, 0.12, 0.11, 0.00. These 5f orbitals are found without spin–orbit coupling, which would mix them, so the real states are combinations of them.", "The electrons with a U may settle in several states, and this is the lowest that a search found in this cell.", "The band gap runs from the top of the valence bands at the zone-boundary point k = (0, 0, 1.5) in the minority spin to the bottom of the conduction bands at the zone-boundary point k = (0, 0, 1.5) in the other. The least direct gap within one spin lies at the zone-boundary point k = (0, 0, 1.5). Here k is in the reciprocal axes of the conventional cell."]}, "run_times": {"relaxation_and_ground_state": ["The learned potential PET-OMat, first guess at the structure, which DFT may not use (18 atoms): 13 s on 4 vCPUs (AMD EPYC).", "r²SCAN+U single point, 9 runs: from 31 s (18 atoms, 3×3×3 k-mesh, light settings) to 79 s (36 atoms, 16 k-points, spin-polarised, light settings) on 4 vCPUs (Intel Xeon), summing to 8.3 min.", "r²SCAN+U single point, 8 runs (spin-polarised): from 34 s (36 atoms, 16 k-points, light settings) to 5.5 min (36 atoms, 108 k-points) on 16 vCPUs (Intel Xeon), summing to 13 min.", "r²SCAN+U search for the lowest filling of the orbitals, 2 runs (18 atoms, 2×2×2 k-mesh, spin-polarised, light settings): 41 s to 2.2 min each on 4 vCPUs (Intel Xeon).", "r²SCAN+U relaxation (18 atoms, 3×3×3 k-mesh, spin-polarised, 6 steps): 60 s on 16 vCPUs (Intel Xeon).", "r²SCAN+U single point with band energies, 3 runs (18 atoms, spin-polarised): from 24 s (3×3×3 k-mesh, bands at 12 k-points) to 1.9 min (6×6×6 k-mesh, bands at 113 k-points) on 16 vCPUs (Intel Xeon), summing to 4.0 min.", "r²SCAN+U+SOC single point with band energies, 2 runs (18 atoms, 3×3×3 k-mesh): 3.0 min (bands at 12 k-points) and 11 min (with a search for the band edges over many further k-points) on 16 vCPUs (Intel Xeon).", "Together these used 9.3 vCPU-hours."]}}